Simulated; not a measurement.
{"formula": "LiCa2CuH6", "space_group": "Fm-3m", "property": "electric field gradients and quadrupole couplings", "method": {"name": "r²SCAN", "program": "dft", "known_error": "In our tests on 74 crystals, 83 quadrupole couplings of various elements lay typically 10% from the measured ones, and within 25% four times in five, though small ones can be far off."}, "notes": ["The gradients are for atoms at rest. Vzz is the tensor's principal value of largest size. A coupling is the size of eQVzz/h, for the isotope's tabulated quadrupole moment Q (Stone, IAEA, INDC(NDS)-0833, 2021).", "Our tests had no ²H."], "caution": "The crystal's structure or ground state is in some doubt; see the notes after the results.", "values": {"sites": {"Li": {"Vzz_1e21_V_per_m2": 0.0}, "Ca": {"Vzz_1e21_V_per_m2": 0.0}, "Cu": {"Vzz_1e21_V_per_m2": 0.0}, "H": {"Vzz_1e21_V_per_m2": 0.37, "asymmetry": 0.0, "Vzz_axis": "along ⟨100⟩ (along its bonds to Cu and Li)", "isotope": "2H", "quadrupole_coupling_size_MHz": 0.025, "highest_NQR_line_MHz": 0.019}}}, "structure": {"cell": {"a": 7.218}, "sites": [["Li", "4a", 0, 0, 0], ["Ca", "8c", 0.25, 0.25, 0.25], ["Cu", "4b", 0.5, 0.5, 0.5], ["H", "24e", 0.2548, 0, 0]], "relaxed_in": "r²SCAN", "starting_structure": "a calculated one from the Open Quantum Materials Database"}, "ground_state": {"method": "r²SCAN", "program": "dft", "energy_above_hull_meV_per_atom": 48, "magnetic_order": "none"}, "notes_on_the_results": {"notes": ["Among the atoms of H, Vzz lies along 3 different directions.", "The remaining notes are on the crystal's structure and ground state.", "In r²SCAN, a gap as narrow as this crystal's is often half the real one, or less."]}, "run_times": {"this_property": ["r²SCAN single point with electric field gradients (10 atoms, 432 k-points): 6 s on 4 vCPUs (Intel Xeon)."]}}